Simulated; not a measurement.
{"material": "amorphous Ta₈₂Al₁₈ oxide", "nominal_atomic_percent": {"Al": 5.42, "O": 69.88, "Ta": 24.7}, "how_its_cells_were_made": "The learned potential PET-MAD-S 1.6 cooled 6 melts of about 100 atoms (starting temperature 4300 to 4400 K) at 94 to 97 K/ps, with its pressure corrected to DFT's, to 45% of their starting temperature, and then to 300 K in a few ps. VASP, in r²SCAN+rVV10 without spin, then relaxed each glass's atoms and volume at 0 K. Springs kept the hot anions from pairing. So fast a quench leaves more disorder than a real glass has, and the composition may really crystallise or unmix.", "cell": "Number 3 of 6. One cell's values scatter about the glass's.", "atoms_in_the_cell": {"Al": 5, "O": 70, "Ta": 25}, "structure": {"method": "A learned potential's quench, last relaxed in r²SCAN+rVV10 by our DFT code.", "cubic_cell_side_angstrom": 10.988, "positions_angstrom": {"Al": [[3.1, 9.6, 4.48], [0.56, 0.85, 3.05], [4.77, 0.36, 10.93], [5.22, 10.77, 2.7], [9.23, 6.43, 3.0]], "O": [[2.33, 7.26, 5.93], [2.0, 1.86, 6.61], [7.32, 2.75, 2.22], [6.93, 4.71, 9.64], [4.99, 9.9, 9.97], [3.93, 3.16, 0.72], [10.58, 3.15, 6.2], [5.67, 4.84, 1.73], [7.75, 2.8, 5.07], [1.33, 0.04, 1.65], [10.87, 5.82, 2.06], [1.75, 1.86, 3.81], [9.09, 5.91, 5.89], [2.46, 10.74, 5.67], [3.82, 0.08, 3.76], [6.97, 8.22, 5.54], [8.73, 9.4, 2.97], [10.95, 7.11, 7.74], [2.87, 5.53, 1.35], [4.47, 7.16, 2.67], [5.56, 1.02, 1.41], [9.12, 4.68, 3.6], [8.29, 2.13, 9.98], [7.51, 7.03, 3.22], [1.05, 7.81, 1.22], [5.8, 1.38, 9.86], [2.16, 8.71, 3.23], [8.59, 0.02, 5.32], [3.58, 7.93, 0.25], [10.53, 8.26, 10.07], [7.79, 10.01, 0.4], [9.41, 5.79, 9.89], [4.48, 2.6, 3.48], [0.53, 9.88, 7.64], [6.11, 9.15, 2.72], [3.74, 0.83, 8.2], [2.42, 7.25, 9.11], [9.06, 7.24, 1.32], [8.31, 7.91, 8.39], [3.38, 3.63, 5.38], [6.3, 7.41, 0.64], [5.29, 7.31, 8.85], [5.05, 1.45, 5.91], [3.8, 5.66, 7.31], [1.27, 2.8, 0.44], [3.16, 1.06, 10.74], [5.22, 3.51, 7.93], [6.97, 0.86, 7.36], [4.03, 10.15, 1.42], [1.9, 9.89, 10.41], [4.26, 5.3, 10.21], [9.5, 8.62, 6.26], [6.42, 0.44, 3.83], [0.11, 10.53, 4.15], [8.39, 3.87, 7.62], [10.48, 7.52, 3.89], [10.33, 0.49, 10.97], [5.13, 5.92, 4.81], [9.29, 3.91, 0.6], [1.38, 4.81, 6.94], [3.2, 9.39, 7.84], [6.64, 5.91, 7.18], [1.12, 1.21, 8.85], [10.15, 1.84, 2.69], [4.5, 8.71, 4.92], [2.37, 3.67, 9.05], [9.09, 10.46, 8.71], [0.98, 5.47, 10.57], [10.54, 3.44, 8.91], [2.14, 5.73, 3.96]], "Ta": [[9.05, 3.28, 2.29], [1.73, 6.59, 7.54], [5.75, 7.64, 4.07], [1.03, 3.12, 7.8], [1.36, 1.02, 10.81], [1.12, 6.98, 3.03], [5.33, 2.91, 1.93], [8.75, 4.01, 9.59], [10.61, 6.64, 0.1], [9.01, 4.0, 5.9], [3.98, 8.49, 9.35], [5.42, 5.31, 8.59], [2.51, 4.25, 10.91], [3.23, 1.7, 4.89], [6.98, 1.1, 5.42], [2.14, 10.94, 7.55], [2.38, 9.3, 1.1], [9.58, 9.61, 4.58], [10.09, 8.79, 8.27], [8.68, 0.33, 10.27], [5.39, 1.65, 8.08], [3.44, 5.45, 5.43], [7.54, 8.49, 1.55], [4.68, 6.3, 1.04], [7.93, 7.18, 6.73]]}}, "density": {"method": "The volume that VASP's r²SCAN+rVV10 gave after the learned potential's quench.", "known_error": "It was 4% from the measured density (root mean square) in 45 oxide glasses and dense films.", "g_per_cm3": 7.23}, "thermal_conductivity": {"method": "Calculated by the harmonic theory of Allen and Feldman, in r²SCAN+rVV10 without spin, by our plane-wave PAW DFT code. That relaxed the cell's atoms again at its volume, to 0.003 eV/Å, and found its force constants by perturbation theory, at 500 eV and Γ. They were interpolated to 4×4×4 wavevectors, with the long-ranged forces of the Born charges. A mode's diffusivity sums its couplings to the others by the heat flux, and we gave that sum's delta function a Gaussian's standard deviation of 1.1 meV, which is four spacings of the lower half of the modes. The modes have Bose–Einstein statistics, and the structure is frozen at every temperature. Anharmonicity, the long free paths of sound waves, any electrons' heat and a film's interfaces are left out.", "known_error": "It usually reads low, and it failed its check on films. For about 55 bulk oxide glasses at room temperature, it gave a median 0.8 of the measured value, and 0.65 to 1.1 for eight in ten. About a quarter of those were measured as diffusivities, which we multiplied by our own heat capacities. For 19 oxide and nitride films the median was 0.8 too, but that range was 0.5 to 1.6, and it predicted the changes between one laboratory's films no better than assuming none. In–Zn and In–Ga–Zn oxides read 0.45 to 0.75, and no oxide of Hf or Zr could be checked. Other temperatures are nearly unchecked, and the cold values can be much lower still, as Si₃N₄'s was at 100 K.", "at_300_k_w_per_m_k": 0.708, "along_x_y_and_z_at_300_k_w_per_m_k": [0.749, 0.736, 0.641], "by_temperature_w_per_m_k": {"100 K": 0.371, "150 K": 0.498, "200 K": 0.589, "250 K": 0.657, "300 K": 0.708, "400 K": 0.778, "500 K": 0.82, "600 K": 0.846}}, "dielectric_response": {"method": "Perturbation theory in r²SCAN+rVV10 by our DFT code, on a shifted 2×2×2 mesh, with the ions' part from the harmonic modes at Γ. One soft mode can dominate that part in a cell.", "known_error": "These weren't themselves checked against measurements. In 356 oxide cells both constants were a median 2% above those of a method in VASP, whose static constant erred by about 25% against measured oxides. That one was 1.6 to 1.8 times too high for five of nine films with much La or Zr, and only 0.4 to 0.6 of the four highest measured constants, those of Nb₂O₅, SrTa₂O₆, LaLuO₃ and a bismuth borate.", "electronic_dielectric_constant": 4.18, "static_dielectric_constant": 18.9, "mean_born_charges_e": {"Al": 3.42, "O": -2.43, "Ta": 6.12}}, "run_times": ["r²SCAN+rVV10 relaxation, perturbation theory with a field and Allen–Feldman sums in our DFT code (100 atoms): 351 s on 16 vCPUs (AMD EPYC)."]}